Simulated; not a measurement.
{"formula": "MgBeSe2", "space_group": "I-42d", "property": "point defect", "of": {"defect": "Al on Be's site"}, "method": {"name": "HSE06 supercell at one k-point, with the atoms held where r²SCAN left them after a search in PBEsol, and corrected for its size", "program": "VASP 6.6.1, with our DFT code for the band gap and the permittivities, and pydefect 0.10.1 for the correction"}, "notes": ["Charges from +1 to −1 were calculated, in a supercell of 48 atoms whose images lie 10.4 Å apart. There, at one mean-value k-point, away from Γ, VASP relaxed twelve defect structures with PBEsol, and then, with r²SCAN, the best at each charge that the defect held. A relaxation stops, often at its first step in the second functional, once it is predicted to gain under 4 meV more in the first or 8 meV in the second, and that gain is counted. One that runs out of steps may have up to 50 meV left. The size correction (after Kumagai and Oba) uses a static permittivity of 7.5 to 7.7 by axis.", "Only the nearest neighbours are listed, so longer bonds may be left out.", "The remaining notes are on the crystal's structure and ground state.", "The gap in r²SCAN is typically 20 to 30% too narrow, by our tests."], "caution": "Some of these results are doubtful; see the notes after them.", "structure": {"cell": {"a": 5.644, "c": 10.715}, "sites": [["Mg", "4a", 0, 0, 0], ["Be", "4b", 0, 0, 0.5], ["Se", "8d", 0.2962, 0.25, 0.125]], "relaxed_in": "r²SCAN", "starting_structure": "a calculated one from the Alexandria database"}, "values": {"host_band_gap_eV": 3.65, "stable_charges": null, "transition_levels": [{"charges": "+1/-1", "above_valence_band_eV": null, "below_conduction_band_eV": null}]}, "ground_state": {"method": "r²SCAN", "program": "our DFT code", "energy_above_hull_meV_per_atom": 44, "magnetic_order": "none"}, "notes_on_the_results": {"notes": ["VASP then ran HSE06 on two of the defect's structures and on the perfect cell, with the atoms held. Those are the states that were stable in r²SCAN or might become so, and the hybrid hasn't tested any other charge. The valence-band top is the perfect cell's highest level, moved by r²SCAN's step from its k-point to the true top, and the gap of 3.6 eV is HSE06's by our DFT code.", "As the Fermi level rises through the gap, the defect's charge seems to go from +1 to −1. (+1/−1) isn't settled: at a charge of 0, the search for a trapped electron found only one that has at most a quarter of its orbital on any one atom, and whose depth this method can't give. Such a carrier can still be a small polaron that one atom shares with its neighbours. By r²SCAN or r²SCAN+rVV10, with the self-interaction taken out, most that we examined had over two thirds of their orbital on seven atoms. Whatever that state's energy, the charges +1 and −1 cross 3.37 eV above the valence-band top and 0.28 eV below the conduction-band bottom, so the donor level is at least that deep. The charge of −1 may not be stable at all, since the state at a charge of 0 may lie lower.", "Counting from the valence-band top, the study from r²SCAN's energies, in the same gap, has (+1/−1) unsettled at 3.41 eV.", "At a charge of +1, it has 4 Se at 2.37 Å, where Be had 4 Se at 2.26 Å. At a charge of −1, it has 3 Se at 2.45 to 2.48 Å and 2 Mg at 2.79 Å, where Be had 4 Se at 2.26 Å (of which 1 Se is now 3.29 Å away), and lies 1.1 Å off the site.", "HSE06 often makes so wide a gap too narrow, by a few tenths of an eV or, in the widest, by over 2 eV, so levels may lie further from one edge or both than is given, and one just inside the true gap may be missed."], "on_the_method": {"known_error": "Twenty donors' levels were 0.13 eV from measured ones on average, but the eight deeper than 0.1 eV were 0.3 off and the worst 1.2."}}, "run_times": {"this_property": ["Our DFT code, r²SCAN single point (8 atoms, 75 k-points): 3 s on 4 vCPUs (Intel Xeon 6975P-C).", "Our DFT code, HSE06 single point with band energies (8 atoms, 32 k-points, bands at 1 k-point): 23 s on 16 vCPUs (AMD EPYC).", "Our DFT code, r²SCAN single point with band energies (8 atoms, 5×5×5 k-mesh, bands at 4 k-points): 10 s on 4 vCPUs (AMD EPYC).", "Our DFT code, r²SCAN DFPT Γ-point phonons, permittivity and Born charges with their ground state (8 atoms, 75 k-points, further k-points of its own for the field's response): 20 s on 16 vCPUs (AMD EPYC).", "pydefect, finite-size charge corrections, 16 runs: 2 to 4 s each on 4 vCPUs (AMD EPYC), summing to 47 s.", "Its runs, timed or not, include those on the perfect crystal, and the semilocal search for the defect's structures."]}}